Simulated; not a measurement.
{"property": "capture of carriers at a defect's level", "host": "Hf₀.₅Zr₀.₅O₂ in hafnia's polar orthorhombic form, with Hf and Zr in alternate (001) planes", "formula": "HfZrO4", "space_group": "Pc", "defect": "F on a site of O next to a vacancy of Hf", "symbol": "F_O–v_Hf", "level": "(+1/0)", "lies_on": "site 1 of O's 4 kinds (1 Hf and 2 Zr at a mean 2.11 Å in the crystal)", "method": "Every value is calculated by DFT, and not measured, in our plane-wave PAW DFT code. Each is under its method's name: the screened hybrid HSE06; DD-r²SCAN, which is r²SCAN with a share of 1/ε∞ = 0.205 of unscreened exact exchange; the middle-range hybrid HISS; or plain r²SCAN, whose gap is too narrow. The cell has 144 sites, on r²SCAN's lattice, with one mean-value k-point and smooth cutoffs centred on 510 eV (HSE06 and HISS) and 570 eV (DD-r²SCAN and r²SCAN). Each charge's start came from a search of many sites, shapes and spins in r²SCAN and HSE06, on an earlier build. HSE06 relaxed those starts. To find two states that a downhill path joins, one charge's structure is then given the other charge and relaxed. Each method relaxed both states at those spins, and followed each along the line through the minima, with closed shells kept unpolarised. Lower electronic states were searched for at both minima's structures, and not at the other points. The points take a looser SCF tolerance than the default, which moved a test's energy by under 0.2 meV. Where the carrier leaves its orbital on the defect, the difference of the two curves is extended as a straight line. Levels have Kumagai and Oba's correction (Phys. Rev. B 89, 195205), and count from that method's own band edges. The ions beyond the cell are added, as a second vibration that a point charge displaces, to the relaxation energies, Huang–Rhys factors, light, barriers and cross-sections. Cross-sections follow Alkauskas, Yan and Van de Walle (Phys. Rev. B 90, 075202), on each method's anharmonic curves. All take HSE06's electron–phonon coupling with the bands within 26 meV of the edge, uncorrected for the cell's charge, and a point charge's Sommerfeld factor at HSE06's harmonic mean mass. That analysis is by our own code. There is no spin–orbit coupling, dispersion term, vibrational entropy or narrowing of the gap by vibrations.", "lab_check": {"result": "This kind missed most of the marks that were set before it was compared with measurements. Only its levels passed. The figures are HSE06's, mostly for Si, Ge and GaN, and no gate oxide or silicon nitride was checked.", "levels": "Passed in HSE06 and DD-r²SCAN, and missed in the other two. 55 of 57 were found, and missed by 0.13 eV on average (10% of the gap), and by up to 0.67. DD-r²SCAN's missed by 0.13, HISS's by 0.18 and r²SCAN's by 0.28. Differences within a host missed by 0.14 eV, which is 90% of their mean size, though those over 0.2 eV had the right sign in 93% of pairs. The only three in oxides (Ga₂O₃ and ZnO) were all about 0.4 eV too shallow (34 to 71% of their depth). HSE06's gaps of GaN and AlN are 8% too narrow, and the other hybrids' 5 to 16% too wide. Oxides' gaps may be further off.", "relaxation_energies": "Missed. 20 were too large by 0.17 eV on average (53% of the measured mean), as an offset and not a factor, and the other hybrids' were larger still. In GaN about 0.07 eV of that comes from how the measured ones are defined. Changes within a host were good to 28%, and those over 0.1 eV had the right sign in 96% of pairs. Ten phonon energies were 37% too low, largely as they leave out the ions beyond the cell.", "light": "Missed. All 16 energies were too low, by 0.45 eV on average (17%; DD-r²SCAN's missed by 12% and HISS's by 11%) and by up to 1.3 in ZnO, though changes over 0.2 eV within a host all had the right sign. Ten widths in GaN were within 11% on average, but their order was unreliable.", "cross_sections": "Missed badly. 30 of 44 got a value. The 16 that release under three times their relaxation energy were off by a median factor of 10, and by up to 10⁵. The other 14 were off by a median factor of about 6,000, and by up to 10¹⁰ or more, nearly all too low, as were all 7 at attractive centres.", "barriers": "Missed. The cross-sections' own had a value for only 11, which missed by 0.02 eV on average, or as much as their size. Of the 16 classical barriers on the curves, 8 were under 0.1 eV, and the rest were 0.12 to 2.3 eV. So a high barrier or a small cross-section here doesn't show that the real capture is slow."}, "known_error": "A random sample, of 69 levels of 25 defects, was repeated in HSE06 in a cell about twice as large, at one k-point. In gaps over 2 eV the levels moved by 0.3% of the gap on average, the relaxation energies by 1.5% of their mean and the barriers by 5% of theirs. In narrower gaps those were 1.3%, 7% and 27%, the last mostly in a few cases. Cross-sections typically moved under twofold, but at worst by over 10⁵ (in Ge). By the later, fuller set of those repeats, about one in nine distances between the minima, and one in seven Huang–Rhys factors, moved by 10% or more. Searching 26 crossings in all coordinates changed their barriers by about 20% of their mean, and lowered 5 by over 0.1 eV. In a small cell, VASP's HSE06 repeated 172 sums of the two relaxation energies to 0.3% of their mean in the wider gaps, and to 0.5% in the narrower. In one more it ended in another electronic state, and was 55% higher. A barrier that rests on an extended curve is rough. Searching 61 defects again, with three times the random moves, found a lower state at 7 of their 183 stable charges (4%).", "definitions": "Q is the mass-weighted distance along the straight line from the higher charge's minimum (x = 0) to the lower's (x = 1). A charge's relaxation energy is its energy at the other's structure above its own minimum. Its phonon energy is from the cell's curvature along Q about that minimum, and its Huang–Rhys factor counts the phonons in its relaxation. A barrier on the curves is the least classical energy at which the two states meet, with the carrier at its band's edge. Tunnelling or a crossing off the line can make a real activation energy far lower, and a repulsive centre's field adds to it. Marcus's is (released − λ)²/4λ, for the mean relaxation energy λ, where the two are within twofold. A capture is inverted if it releases more than the final charge's relaxation energy. Light's energies are vertical ones, between the level and that band's edge. They're given where they lie in the gap and both charges keep the carrier on the defect, and don't show that it glows. A width is at half height, for a Gaussian. It takes one vibration along the line for all those in the cell, and so is narrower than they would give wherever soft and stiff ones both take part. A cross-section is for direct capture by many phonons alone, into one final structure, and is the coefficient over √(3kT/m), with the density-of-states mass. It leaves out capture through excited or hydrogen-like states, other vibrations, Auger capture and light, so a real one can be far larger. The carrier is taken to be in its band, though many oxides trap holes by themselves. A host's atom between the sites, with an empty site beside it, has sometimes just swung aside by about 1 Å, with its bonds whole. A small v is a vacancy.", "notes_with_values_in_HSE06_unless_they_name_another_method": ["In this host HSE06 traps a hole with no defect, about 0.35 eV from its band's edge. So a defect binds one only by as much as its level is deeper than that.", "Some of these results are doubtful; see the notes after them."], "band_gap_eV": {"HSE06": 5.62, "DD-r²SCAN": 6.33, "HISS": 6.49, "r²SCAN": 4.47}, "level_above_valence_band_eV": {"HSE06": 0.66, "DD-r²SCAN": 1.06, "HISS": 0.34, "r²SCAN": -0.38}, "distance_between_the_minima_u½Å": {"HSE06": 3.97, "DD-r²SCAN": 3.02, "HISS": 4.01, "r²SCAN": 3.46}, "longest_move_of_an_atom_Å": {"HSE06": 0.6, "DD-r²SCAN": 0.16, "HISS": 0.61, "r²SCAN": 0.58}, "part_of_each_relaxation_energy_from_ions_beyond_the_cell_eV": 0.29, "states": [{"charge": 1, "net_spin_μB": 0, "structure_in_HSE06": "One O lies between the sites, with 1 O at 1.19 Å. One F lies 0.36 Å from a 3-fold site of O, with 2 Zr at 2.07 to 2.16 Å and 5 O at 2.57 to 2.67 Å. A 3-fold site of O is empty, 1.07 Å from the O and 3.27 Å from the F. A 7-fold site of Hf is empty, 1.08 Å from the O and 2.45 Å from the F. The two empty sites are 2.04 Å apart. Those two atoms are 2.66 Å apart. Of the host's other atoms, these have drawn apart: Zr–O from 2.16 to 2.88 Å.", "relaxation_is_a_rough_one_from_an_extended_curve_in": "HSE06", "relaxation_energy_eV": {"HSE06": 1.48, "DD-r²SCAN": 1.0, "HISS": 1.49, "r²SCAN": 0.49}, "phonon_energy_meV": {"HSE06": 26, "DD-r²SCAN": 30, "HISS": 27, "r²SCAN": 23}, "Huang_Rhys_factor": {"HSE06": 50.0, "DD-r²SCAN": 27.0, "HISS": 48.0, "r²SCAN": 12.0}}, {"charge": 0, "net_spin_μB": 1, "structure_in_HSE06": "One O lies between the sites, with 1 O at 1.31 Å and 1 Zr at 2.41 Å. One F lies on a 3-fold site of O, with 2 Zr at 2.06 to 2.15 Å and 2 O at 2.61 to 2.65 Å. A 3-fold site of O is empty, 1.09 Å from the O and 3.22 Å from the F. A 7-fold site of Hf is empty, 1.59 Å from the O and 2.40 Å from the F. The two empty sites are 2.04 Å apart. Those two atoms are 2.84 Å apart.", "relaxation_energy_eV": {"HSE06": 2.06, "DD-r²SCAN": 1.44, "HISS": 2.23, "r²SCAN": 1.81}, "phonon_energy_meV": {"HSE06": 34, "DD-r²SCAN": 34, "HISS": 35, "r²SCAN": 38}, "Huang_Rhys_factor": {"HSE06": 55.0, "DD-r²SCAN": 37.0, "HISS": 58.0, "r²SCAN": 43.0}}], "electron_capture": {"reaction": "F_O–v_Hf(+1) + e⁻ → F_O–v_Hf(0)", "centre": "attractive", "energy_released_eV": {"HSE06": 4.96, "DD-r²SCAN": 5.27, "HISS": 6.16, "r²SCAN": 4.85}, "barrier_rests_on_an_extended_curve_in": "HSE06, DD-r²SCAN, HISS and r²SCAN", "barrier_on_the_curves_eV": {"DD-r²SCAN": "over 2.5"}, "Marcus's_barrier_eV": {"HSE06": 1.44, "DD-r²SCAN": "over 2.5", "HISS": 2.48}, "emitted_light_eV": {"HSE06": 2.9, "DD-r²SCAN": 3.82, "HISS": 3.92, "r²SCAN": 3.04}, "its_width_at_0_K_eV": {"HSE06": 0.63, "DD-r²SCAN": 0.58, "HISS": 0.66, "r²SCAN": 0.7}, "absorbed_light_that_frees_the_carrier_eV": {"DD-r²SCAN": 6.27}, "no_cross_section": "No usable electron–phonon coupling was obtained."}, "hole_capture": {"reaction": "F_O–v_Hf(0) + h⁺ → F_O–v_Hf(+1)", "centre": "neutral", "energy_released_eV": {"HSE06": 0.66, "DD-r²SCAN": 1.06, "HISS": 0.34, "r²SCAN": -0.38}, "barrier_rests_on_an_extended_curve_in": "HSE06 and DD-r²SCAN", "barrier_on_the_curves_eV": {"DD-r²SCAN": 0.0}, "Marcus's_barrier_eV": {"HSE06": 0.17, "DD-r²SCAN": 0.01, "HISS": 0.31}, "emitted_light_eV": {"DD-r²SCAN": 0.06}, "absorbed_light_that_frees_the_carrier_eV": {"HSE06": 2.72, "DD-r²SCAN": 2.51, "HISS": 2.57, "r²SCAN": 1.43}, "no_cross_section": "No usable electron–phonon coupling was obtained."}, "agreement_between_methods": {"the_level_lies": {"in the gap's lower half": "HSE06, DD-r²SCAN and HISS", "outside the gap": "r²SCAN"}, "the_lower_barrier_on_the_curves_is": {"the hole's": "HSE06, DD-r²SCAN, HISS and r²SCAN"}, "the_electron's_capture_is": {"inverted": "HSE06, DD-r²SCAN, HISS and r²SCAN"}, "the_hole's_capture_is": {"not inverted": "HSE06, HISS and r²SCAN", "inverted": "DD-r²SCAN"}, "range_of_λ_among_the_hybrids_as_percent_of_its_mean": 39}, "atoms_in_HSE06": {"orbital_that_takes_the_carrier": "By Löwdin's projections at x = 0.4 and one k-point, which can make like atoms differ, it has 47% on O1 (mostly p), 34% on O2 (mostly p) and 6% on O6 (mostly p), and 1% on the half of the atoms that is furthest from the defect.", "bonds_and_near_distances_that_change_most_Å_from_+1_to_0": ["O1–O4 2.995 → 3.595", "O2–O4 3.608 → 4.177", "Zr3–O1 2.909 → 2.412", "O1–Hf2 3.469 → 2.975", "Zr4–O2 2.881 → 2.420", "O1–O7 2.806 → 3.262", "O2–Hf2 2.632 → 2.260", "O10–Zr5 2.405 → 2.268", "O2–O1 1.191 → 1.307"], "shortest_distances_between_a_vacancy's_neighbours_Å": ["O–O 1.19 → 1.31 (2.72 in the perfect crystal)", "O–O 2.57 → 2.69 (2.54 in the perfect crystal)", "O–F 2.65 → 2.65 (2.53 in the perfect crystal)", "O–O 2.72 → 2.72 (2.53 in the perfect crystal)", "O–F 2.66 → 2.84 (2.97 in the perfect crystal)", "O–F 2.57 → 2.97 (2.81 in the perfect crystal)"], "columns": "atom | place at x = 0, in Å from the defect's middle | move to x = 1, in Å | moments at x = 0 and 1, in μB | Bader charges likewise", "about_those_places": "The cell is periodic, and some of these atoms lie nearer to each other, or to the defect's middle, by their images in the next cell than by these places."}, "curves_in_HSE06": {"columns": "x | Q in u½Å | the cell's energy in eV above its own minimum, of F_O–v_Hf(+1) | of F_O–v_Hf(0). Brackets mark a point that the curve leaves out, as one charge's electrons are changing their state there or before it, and a dash one that wasn't obtained.", "points": ["-1.45 | -5.76 | 2.633 | –", "-1.07 | -4.25 | 1.405 | –", "-0.70 | -2.77 | 0.597 | –", "-0.33 | -1.33 | 0.139 | (2.842)", "0.00 | 0.00 | 0.000 | 1.772", "0.20 | 0.79 | 0.050 | 1.194", "0.40 | 1.59 | 0.197 | 0.705", "0.60 | 2.38 | 0.419 | 0.328", "0.80 | 3.18 | (0.596) | 0.085", "1.00 | 3.97 | (0.622) | 0.000", "1.26 | 5.00 | (0.803) | 0.152", "1.51 | 6.00 | (1.270) | 0.600", "1.78 | 7.08 | (2.079) | 1.387", "2.08 | 8.26 | (3.302) | 2.619"]}, "host_crystal": {"primitive_cell_Å": ["0.0000 5.0511 0.0000", "-0.0077 0.0000 5.0781", "5.2654 0.0000 -0.0080"], "supercell_matrix": [[-2, 1, -1], [1, -2, -1], [-1, -2, 1]], "nearest_image_Å": 12.5, "means_over_directions_in_r²SCAN": {"optical_permittivity": 4.88, "static_permittivity": 23.6, "mean_longitudinal_optical_phonon_meV": 83}, "masses_of_one_band_and_valley_in_HSE06": {"electron": {"density_of_states": 1.8, "harmonic_mean": 1.8}, "hole": {"density_of_states": 2.5, "harmonic_mean": 1.7}}}, "notes_on_the_results": {"notes_with_values_in_HSE06_unless_they_name_another_method": ["This F_O–v_Hf(+1) lies 0.49 eV above the lowest that was found at that charge, which lies on site 4 of O's 4 kinds (2 Hf and 2 Zr at a mean 2.19 Å in the crystal). The level between the two charges' lowest states, which needs a change of site, is at 1.15 eV from the valence band's edge.", "The search for starts, in HSE06 or r²SCAN, met a state a little under its own lowest F_O–v_Hf(+1), at this charge or another, in which the host had rearranged further or another defect had formed. That state wasn't taken as a start.", "At its own structure F_O–v_Hf(+1) has a lower electronic state than the one whose values are given: by 0.41 eV in HSE06 (net spin 2 μB), 1.13 eV in HISS (net spin 2 μB) and 0.10 eV in r²SCAN (net spin 0 μB).", "At the other charge's structure F_O–v_Hf(+1) has a lower electronic state than the one whose values are given: by 1.15 eV in HISS (net spin 0 μB) and 0.51 eV in r²SCAN (net spin 2 μB).", "In HSE06 and DD-r²SCAN the carrier changes its orbital on the defect between the minima. The curves keep to one orbital, so barriers beyond that change are less sure.", "In DD-r²SCAN and r²SCAN an atom ended over 0.25 Å from its start, so the values are for another structure than HSE06's.", "In DD-r²SCAN F_O–v_Hf(0) changes its electronic state on the way to the conduction band, probably as its remaining hole hops to the carrier's atom. Its curve is extended from before that change.", "In HISS an atom moves by over 0.6 Å, so one straight vibration describes the change only roughly.", "In r²SCAN the level lies outside the gap, so one of the two charges would give up its carrier to a band.", "With no defect, this host traps two holes in HSE06 as an O–O bond, and this level is little deeper than that, if at all. "]}, "run_times": ["HSE06 relaxation and search for lower electronic states in our DFT code, 4 runs (143 atoms): 28 to 134 s each on one H100.", "HSE06 in our DFT code: both charges' relaxations, the points of both curves, and the searches for lower electronic states (143 atoms): 721 s on one H100.", "HSE06 relaxation of the perfect supercell, and band edges in the primitive cell, in our DFT code (144 atoms): 24 s on one H200.", "HSE06 electron–phonon couplings with the band edges in our DFT code (143 atoms): 150 s on one H100.", "DD-r²SCAN in our DFT code: both charges' relaxations, the points of both curves, and the searches for lower electronic states (143 atoms): 691 s on one H100.", "DD-r²SCAN relaxation of the perfect supercell, and band edges in the primitive cell, in our DFT code (144 atoms): 31 s on one H200.", "HISS in our DFT code: both charges' relaxations, the points of both curves, and the searches for lower electronic states (143 atoms): 563 s on one H100.", "HISS relaxation of the perfect supercell, and band edges in the primitive cell, in our DFT code (144 atoms): 34 s on one H200.", "r²SCAN in our DFT code: both charges' relaxations, the points of both curves, and the searches for lower electronic states (143 atoms): 3,061 s on 32 vCPUs (Intel Xeon 6975P-C).", "r²SCAN relaxation of the perfect supercell, and band edges in the primitive cell, in our DFT code (144 atoms): 30 s on 32 vCPUs (AMD EPYC)."]}